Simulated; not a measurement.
{"formula": "Sr3WO6", "space_group": "P2_1/c", "property": "point defect", "of": {"defect": "Sr on W's site"}, "method": {"name": "r²SCAN supercell at one k-point, searched from several starting structures in PBEsol, corrected for its size, and set against HSE06's band edges", "program": "VASP 6.6.1, with our DFT code for the band edges and the permittivity, and pydefect 0.10.1 for the correction"}, "notes": ["Charges from −2 to −4 were calculated, in a supercell of 80 atoms whose images lie 11.6 Å apart. There, at one mean-value k-point, away from Γ, VASP relaxed six defect structures with PBEsol, and then, with r²SCAN, the best at each charge that the defect held. A relaxation stops, often at its first step in the second functional, once it is predicted to gain under 4 meV more in the first or 8 meV in the second, and that gain is counted. One that runs out of steps may have up to 50 meV left. The size correction (after Kumagai and Oba) uses a static permittivity of 18 to 25 by axis.", "The band edges are HSE06's, by our DFT code, 4.5 eV apart. Aligned by the mean electrostatic potential, HSE06's valence-band top lies 0.74 eV below r²SCAN's, and its conduction-band bottom 0.38 eV above r²SCAN's, whose gap is 3.41 eV with the supercell's settings. These values leave out spin–orbit coupling, which narrows the ground state's gap by 0.05 eV. Unless it is said below, a deep level stays put while those edges move, so its depth changes by that edge's shift.", "The remaining notes are on the crystal's structure and ground state.", "In a wide-gap oxide of Ti, V, Nb, Ta, Mo or W, the gap in r²SCAN is typically 0 to 15% below the measured edge of absorption, by our tests."], "caution": "Some of these results are doubtful; see the notes after them.", "structure": {"cell": {"a": 5.821, "b": 6.07, "c": 10.18, "beta": 124.89}, "sites": [["Sr", "2a", 0, 0, 0], ["Sr", "4e", 0.2314, 0.0519, 0.7454], ["W", "2d", 0.5, 0, 0.5], ["O", "4e", 0.1858, 0.1731, 0.4552], ["O", "4e", 0.2697, 0.7371, 0.4355], ["O", "4e", 0.385, 0.0467, 0.2828]], "relaxed_in": "r²SCAN", "starting_structure": "a calculated one from the Materials Project"}, "values": {"stable_charges": null, "transition_levels": null, "formation_energy_with_fermi_level_at_valence_band_top_eV": null, "formation_energy_with_fermi_level_in_mid_gap_eV": null}, "ground_state": {"method": "r²SCAN", "program": "our DFT code", "energy_above_hull_meV_per_atom": 6, "magnetic_order": "none"}, "notes_on_the_results": {"notes": ["The defect's levels aren't settled, since at a charge of −2 and −4 the whole cell rearranged. Started from the same rearrangement, the perfect supercell gains nothing that matters in PBEsol, so the rearrangement is the defect's own, and reaches too far for this cell.", "These further numbers aren't settled. States at a charge of −2 and −4 aren't counted, since the whole cell rearranged. If they are counted, then by r²SCAN's own states, at −2 and −4, (−2/−4) lies 1.68 eV below the conduction-band bottom. The formation energy in mid-gap is then 4.02 eV, under the conditions of growth that favour the defect most.", "The remaining notes are on the crystal's structure and ground state.", "The crystal lies 6 meV per atom above another structure of this formula, one from the Materials Project in space group P1."], "on_the_method": {"known_error": "This sort of defect wasn't checked systematically, but donors' levels deeper than 0.1 eV were 0.4 eV from measured ones on average, and anion vacancies' 0.6 eV; formation energies were 0.5 eV off for Schottky and Frenkel pairs, nearly all in halides, and a like calculation of neutral oxygen vacancies was 0.8 eV off."}}, "run_times": {"this_property": ["Our DFT code, r²SCAN single point (20 atoms, 36 k-points): 14 s on 4 vCPUs (AMD EPYC).", "Our DFT code, HSE06 single point with band energies (20 atoms, 24 k-points, bands at 5 k-points): 94 s on 16 vCPUs (AMD EPYC).", "Our DFT code, r²SCAN single point with band energies (20 atoms, 64 k-points, bands at 4 k-points): 21 s on 4 vCPUs (AMD EPYC).", "Our DFT code, r²SCAN DFPT Γ-point phonons, permittivity and Born charges with their ground state (20 atoms, 36 k-points, further k-points of its own for the field's response): 51 s on 16 vCPUs (AMD EPYC).", "pydefect, finite-size charge corrections, 6 runs: 2 to 3 s each on 4 vCPUs (AMD EPYC), summing to 14 s.", "Its runs, timed or not, include those on the perfect crystal, and any on an element, but not those behind its hull of competing phases."]}}